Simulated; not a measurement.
{"formula": "Al4SnS7", "space_group": "Pmn2_1", "property": "orbital make-up of the electronic states", "method": {"name": "r²SCAN, with Löwdin's projections of the states", "program": "our DFT code", "known_error": "In our tests on 61 crystals, our DFT code and VASP agreed within 0.05 eV on a centre and 1 point on a share nine times in ten, but another choice of orbitals often changes a share by 10 to 60% of itself, and typically moves a centre by 0.1 eV, or by 0.3 for an early metal's d and 0.7 for a metal's p."}, "notes": ["Our DFT code projects the states on free atoms' orbitals, made orthogonal by Löwdin's method, and our own script averages over energy, so counts and shares are approximate.", "A shell's centre is the mean energy of the middle 80% of its filled states, over all its element's atoms, and its marks are the means around their 10% and 90% points. Its count includes its share of the bonds, so a formally empty shell has one too.", "Energies are from the valence-band top, and states are counted down to −17 eV. A shell may have gaps between its marks, so its centre is a mean and needn't be a level. Weight in a distant band can pull a mark far out, and the centre too.", "The shares of the highest filled and the lowest empty state are means over any states that are degenerate with them. Those within 0.3 eV can differ, since a flatter band nearby can outweigh that state.", "The rest of the states lies in shells that aren't named, such as most elements' outer s, or in no orbital, as between the atoms.", "These states are calculated without spin–orbit coupling, which would split Sn 5p.", "The remaining notes are on the crystal's structure and ground state.", "The crystal lies 8 meV per atom above another structure of this formula, one built by analogy with a form of Ga₄SnS₇, in space group Pc.", "The gap in r²SCAN is typically 20 to 30% too narrow, by our tests."], "structure": {"cell": {"a": 14.981, "b": 6.389, "c": 5.983}, "sites": [["Al", "4b", 0.1231, 0.1596, 0], ["Al", "4b", 0.2465, 0.68, 0.0077], ["Sn", "2a", 0, 0.4821, 0.5304], ["S", "2a", 0, 0.3426, 0.1028], ["S", "4b", 0.1207, 0.1869, 0.6194], ["S", "4b", 0.1242, 0.8347, 0.1188], ["S", "4b", 0.2464, 0.338, 0.1242]], "relaxed_in": "r²SCAN", "starting_structure": "a calculated one from the Alexandria database"}, "values": {"filled_shells": {"Al 3p": {"electrons_per_atom": 1.6, "centre_eV": null, "lower_mark_eV": null, "upper_mark_eV": -1.7}, "Sn 5s": {"electrons_per_atom": 1.9, "centre_eV": -4.74, "lower_mark_eV": -7.4, "upper_mark_eV": -0.4}, "Sn 5p": {"electrons_per_atom": 1.5, "centre_eV": null, "lower_mark_eV": null, "upper_mark_eV": -0.4}, "S 3p": {"electrons_per_atom": 4.7, "centre_eV": -2.27, "lower_mark_eV": -5.0, "upper_mark_eV": -0.4}}, "shares_within_0.3_eV_of_the_valence_band_top_percent": {"S 3p": 86, "Sn 5s": 4, "Sn 5p": 4, "Al 3p": 3, "the rest": 3}, "shares_within_0.3_eV_of_the_conduction_band_bottom_percent": {"Sn 5p": 55, "Al 3p": 12, "S 3p": 12, "the rest": 20}, "shares_of_the_highest_filled_state_percent": {"S 3p": 82, "Sn 5s": 8, "Sn 5p": 4, "Al 3p": 3, "the rest": 3}, "shares_of_the_lowest_empty_state_percent": {"Sn 5p": 55, "Al 3p": 15, "S 3p": 8, "the rest": 22}}, "ground_state": {"method": "r²SCAN", "program": "our DFT code", "energy_above_hull_meV_per_atom": 8, "magnetic_order": "none"}, "notes_on_the_results": {"notes": ["Part of Al 3p lies far down, among the s bands, which pull its lower mark down to −12.8 eV, and can pull its centre too, which comes out at −6.16 eV, so neither is given as a value.", "Part of Sn 5p lies far down, among the s bands, which pull its lower mark down to −10.3 eV, and can pull its centre too, which comes out at −2.73 eV, so neither is given as a value."]}, "run_times": {"this_property": ["Our DFT code, r²SCAN single point with density of states (24 atoms, 60 k-points, 360-point k-mesh for the density of states): 78 s on 16 vCPUs (AMD EPYC)."]}}